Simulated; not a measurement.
{"formula": "Ta5GaB2", "space_group": "I4/mcm", "property": "Bader charges", "method": {"name": "r²SCAN, with Bader's analysis of the density", "program": "our DFT code", "known_error": "In our tests on over 100 crystals, our DFT code's and VASP's mean charges of an element differed by 0.01 e in the median, and by about 0.3 e at most, in perchlorates, where our DFT code's match a calculation with all the electrons."}, "notes": ["Sites are numbered by element in the order of the structure's list, and are given only where an element's atoms differ by 0.05 e or more.", "A Bader charge is not an oxidation state: in a salt it's usually smaller, and in an alloy it also counts how the atoms share the space.", "Our own script averages the atoms' charges, and gives any maximum of the density on a bond between two like atoms of a non-metal or metalloid to those atoms.", "Electrons between the atoms, as in an electride, count as an atom's unless the density has a maximum there.", "The values leave out spin–orbit coupling."], "structure": {"cell": {"a": 6.257, "c": 11.656}, "sites": [["Ta", "4c", 0, 0, 0], ["Ta", "16l", 0.1675, 0.6675, 0.1356], ["Ga", "4a", 0, 0, 0.25], ["B", "8h", 0.3801, 0.8801, 0]], "relaxed_in": "r²SCAN", "starting_structure": "a calculated one from the Alexandria database"}, "values": {"mean_charges_e": {"Ta": 0.84, "Ga": -1.27, "B": -1.47}, "charges_of_unlike_sites_e": {"Ta1": 0.56, "Ta2": 0.91}, "mean_basin_volumes_Å3": {"Ta": 15.0, "Ga": 16.9, "B": 11.1}}, "ground_state": {"method": "r²SCAN", "program": "our DFT code", "energy_above_hull_meV_per_atom": 19, "magnetic_order": "none"}, "run_times": {"this_property": ["Our DFT code, r²SCAN single point with Bader charges (16 atoms, 432 k-points): 73 s on 4 vCPUs (AMD EPYC)."]}}